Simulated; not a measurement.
{"formula": "C20H20Cu5N6O14", "space_group": "P-1", "property": "magnetic ground state among collinear orders", "method": {"name": "r²SCAN+rVV10", "program": "dft", "known_error": "On insulators without a U in our tests, it told rightly whether a magnet has a net moment or is an antiferromagnet in 124 of 135, missed measured ordered moments by 0.4 μB on average, and gave an order to 9 of 22 that really have none. Its competing phases and elements may have used any of our builds. Put on one zero, their energies agreed within 0.13 meV per atom in nine of ten, but about one magnetic run in fifty ended in another state."}, "notes": ["The moments are spins alone, and a site's is that within a sphere whose radius is about 0.4 of its atom's shortest bond.", "A label such as Cu1 counts that element's sites, in the structure's order.", "r²SCAN binds monovalent Cu in oxides too weakly against divalent Cu and the metal, by about 0.1 eV for each Cu atom in our test against measurement. So it makes Cu₂O unstable against CuO and Cu, though the real one is stable.", "Without a U, the gap in r²SCAN+rVV10 of a compound with moments on an open d shell can be several times too narrow."], "caution": "Some of these results are doubtful; see the notes after them.", "structure": {"cell": {"a": 8.267, "b": 8.166, "c": 10.127, "alpha": 114.1, "beta": 94.03, "gamma": 94.68}, "sites": [["Cu", "1a", 0, 0, 0], ["Cu", "2i", 0.2121, 0.2581, 0.8753], ["Cu", "2i", 0.3837, 0.6535, 0.0124], ["C", "2i", 0.0093, 0.7132, 0.6637], ["C", "2i", 0.0336, 0.416, 0.284], ["C", "2i", 0.0978, 0.2607, 0.436], ["C", "2i", 0.095, 0.5398, 0.8027], ["C", "2i", 0.1888, 0.5166, 0.3282], ["C", "2i", 0.2481, 0.3664, 0.4854], ["C", "2i", 0.258, 0.6369, 0.2616], ["C", "2i", 0.2932, 0.493, 0.4314], ["C", "2i", 0.3372, 0.07, 0.1735], ["C", "2i", 0.4863, 0.1598, 0.1733], ["O", "2i", 0.0125, 0.1338, 0.8836], ["O", "2i", 0.0923, 0.3749, 0.7768], ["O", "2i", 0.1996, 0.6686, 0.8875], ["O", "2i", 0.2301, 0.5784, 0.1229], ["O", "2i", 0.3319, 0.0115, 0.6307], ["O", "2i", 0.3497, 0.7783, 0.341], ["O", "2i", 0.4268, 0.3656, 0.8708], ["N", "2i", 0.2336, 0.0811, 0.0698], ["N", "2i", 0.3146, 0.1709, 0.0081], ["N", "2i", 0.4671, 0.2207, 0.069], ["H", "2i", 0.0629, 0.1609, 0.477], ["H", "2i", 0.0724, 0.7883, 0.1051], ["H", "2i", 0.1291, 0.791, 0.6984], ["H", "2i", 0.321, 0.9222, 0.5296], ["H", "2i", 0.2992, 0.0037, 0.2409], ["H", "2i", 0.3307, 0.3477, 0.5649], ["H", "2i", 0.4111, 0.5744, 0.4677], ["H", "2i", 0.3987, 0.8202, 0.7622], ["H", "2i", 0.4447, 0.0651, 0.6478], ["H", "2i", 0.4492, 0.3354, 0.7718]], "relaxed_in": "r²SCAN+rVV10", "starting_structure": "a measured one from the Crystallography Open Database"}, "values": {"magnetic_order": "ferrimagnetic", "kind_of_order_is_decided_in_this_method": false, "net_moment_μB_per_formula_unit": 1.0, "magnetisation_T": 0.019, "site_moments_μB": {"Cu1": 0.63, "Cu2": -0.64, "Cu3": 0.67, "O2": -0.04, "O3": 0.05, "O4": 0.04, "N1": 0.04, "N2": -0.05, "N3": 0.04}, "list_of_orders": [{"order": "spins opposed in all of the Cu2–Cu3 pairs at 3.14 Å, none of the Cu3–Cu3 pairs at 3.23 Å, none of the Cu1–Cu3 pairs at 4.45 Å and all of the Cu2–Cu2 pairs at 7.45 Å", "energy_meV_per_magnetic_atom": -34}, {"order": "the ground state's order (spins opposed in all of the Cu2–Cu3 pairs at 3.14 Å, none of the Cu3–Cu3 pairs at 3.23 Å, none of the Cu1–Cu3 pairs at 4.45 Å and none of the Cu2–Cu2 pairs at 7.45 Å)", "energy_meV_per_magnetic_atom": -34}, {"order": "spins opposed in all of the Cu2–Cu3 pairs at 3.14 Å, none of the Cu3–Cu3 pairs at 3.23 Å, all of the Cu1–Cu3 pairs at 4.45 Å and all of the Cu2–Cu2 pairs at 7.45 Å", "energy_meV_per_magnetic_atom": -34}, {"order": "parallel spins", "energy_meV_per_magnetic_atom": 0}]}, "ground_state": {"method": "r²SCAN+rVV10", "program": "dft", "energy_above_hull_meV_per_atom": 230}, "notes_on_the_results": {"notes": ["By their coarse meshes of k-points, the list's energies can be several meV off.", "The magnetic order is undecided, since the lowest states are too close to rank with confidence. One of them has opposed spins and no net moment, and the values are for another. Spins are opposed in all of the Cu2–Cu3 pairs at 3.11 Å and in none of the Cu3–Cu3 pairs at 3.22 Å.", "This is the lowest state found from 39 collinear starts. The list's distances and energies, per Cu, are from rougher runs with fewer k-points, on the structure relaxed from parallel spins. With the two compared states relaxed and with the full k-points, this state lies 40 meV per Cu below parallel spins. The list leaves out further states, from −34 up."]}}